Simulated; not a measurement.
{"formula": "InP2S6", "space_group": "R3", "property": "relaxed structure and formation energy", "method": {"name": "r²SCAN+rVV10", "program": "dft", "known_error": "On layered crystals in our tests, it missed measured formation enthalpies by 0.08 eV per atom and volumes by 1.9% on average. Its competing phases and elements may have used any of our builds. Put on one zero, their energies agreed within 0.13 meV per atom in nine of ten, but about one magnetic run in fifty ended in another state."}, "notes": ["The hull is built from a list of measured and predicted phases of these elements, in the same method. Most of those were relaxed by a learned potential and then loosely by DFT, which in a few left the potential's cell as it was.", "The states at the Fermi level are averaged over about 0.1 eV.", "A label such as P1 counts that element's sites, in the structure's order.", "The formation energy is relative to fcc In, black P (measured enthalpies usually start from red P or else from white P, which lies higher) and orthorhombic S₈.", "Our list of phases has no other structure of this formula, so none was compared."], "caution": "Some of these results are doubtful; see the notes after them.", "structure": {"cell": {"a": 6.021, "c": 19.499}, "sites": [["In", "3a", 0, 0, 0], ["P", "3a", 0, 0, 0.2743], ["P", "3a", 0, 0, 0.391], ["S", "9b", 0.0094, 0.3453, 0.0851], ["S", "9b", 0.0111, 0.6677, 0.9136]], "relaxed_in": "r²SCAN+rVV10", "before_relaxation": {"source": "a calculated one from the Alexandria database", "space_group": "R3", "cell": {"a": 6.123, "c": 21.71}, "sites": [["In", "3a", 0, 0, 0], ["P", "3a", 0, 0, 0.2806], ["P", "3a", 0, 0, 0.3857], ["S", "9b", 0.0192, 0.3455, 0.0783], ["S", "9b", 0.0196, 0.6746, 0.9214]]}}, "values": {"formation_energy_eV_per_atom": -0.336, "energy_above_hull_meV_per_atom": 91, "cohesive_energy_eV_per_atom": 3.47, "band_gap_eV": 0.0, "states_at_fermi_level_per_eV_per_atom": 0.57, "unenhanced_sommerfeld_coefficient_mJ_per_K2_per_mol_of_atoms": 1.34, "density_g_per_cm3": 3.0, "volume_Å3_per_atom": 22.67, "magnetic_order": "ferromagnetic", "kind_of_order_is_decided_in_this_method": false, "net_moment_μB_per_formula_unit": 0.9, "dimensions_of_bonding": 2, "is_polar": true, "nearest_neighbours_Å": {"P–S": 2.01, "In–S": 2.64}, "neighbours": {"In": "6 S at 2.64 Å [InS₆ octahedron, angles 84 to 97°]", "P1": "3 S at 2.02 Å and 1 P at 2.28 Å", "P2": "3 S at 2.01 Å and 1 P at 2.28 Å", "S1": "1 P at 2.01 Å and 1 In at 2.64 Å (P–S–In 103°)", "S2": "1 P at 2.02 Å and 1 In at 2.64 Å (P–S–In 103°)"}, "lowest_mixture_of_other_formulas": [{"formula": "In4(P2S6)3", "space_group": "P2_1/c", "share_of_atoms": 0.778, "formation_energy_eV_per_atom": -0.495, "structure_is_from": "the Materials Project"}, {"formula": "P2S7", "space_group": "P-1", "share_of_atoms": 0.125, "formation_energy_eV_per_atom": -0.174, "structure_is_from": "the Materials Project"}, {"formula": "P4S10", "space_group": "P-1", "share_of_atoms": 0.097, "formation_energy_eV_per_atom": -0.209, "structure_is_from": "the Materials Project"}], "energy_above_that_mixture_meV_per_atom": 91}, "notes_on_the_results": {"notes": ["DFT reaches this structure both by itself and after a learned potential has taken the relaxation's first steps. No distortion of lower symmetry was looked for, except any that an order of spins or orbitals brings, so the crystal may be unstable against one.", "Through its 6 S, In shares corners with 6 P. Through its 3 S, each P shares corners with 3 In.", "The strongest bonds, judged by their lengths, form layers, and the shortest contact between those is S–S at 3.72 Å.", "The magnetic order is undecided, since the lowest states are too close to rank with confidence. DFT often gives a metal weak moments that the real one lacks, so this one's may not be real."]}, "run_times": {"relaxation_and_ground_state": ["The learned potential PET-MAD, first guess at the structure, which DFT may not use (9 atoms): 11 s on 4 vCPUs (AMD EPYC).", "r²SCAN+rVV10 single point, 3 runs (9 atoms): from 9 s (196 k-points, light settings) to 14 s (50 k-points, spin-polarised) on 4 vCPUs (AMD EPYC), summing to 37 s.", "r²SCAN+rVV10 single point, 8 runs (spin-polarised, light settings): from 8 s (9 atoms, 196 k-points) to 17 s (18 atoms, 98 k-points) on 16 vCPUs (AMD EPYC), summing to 99 s.", "r²SCAN+rVV10 relaxation, 5 runs (9 atoms): from 6 s (81 k-points, spin-polarised, 2 steps) to 22 s (196 k-points, spin-polarised, 8 steps) on 16 vCPUs (AMD EPYC), summing to 76 s.", "r²SCAN+rVV10 single point with band energies, 3 runs (9 atoms, 448 k-points, spin-polarised): from 17 s (bands at 30 k-points) to 26 s (bands at 246 k-points) on 16 vCPUs (AMD EPYC), summing to 62 s.", "Together these used 66 vCPU-minutes."]}}